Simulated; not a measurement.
{"conductor": "CoSi2 (fluorite)", "space_group": "Fm-3m (225)", "shape": "a free-standing (100) film with both faces ending in Si", "atoms_in_the_bare_cut's_repeat": "Co4Si10", "nominal_thickness_nm_at_r²SCAN's_lattice": 1.24, "series": ["The (100) films of CoSi2 (fluorite) with both faces ending in Si", "Conductors' bare films of about 1.15 nm in thickness"], "about": "The ballistic conductance counts the channels that are open along the current, with the atoms at rest. It's the most that this perfect periodic structure could pass, with ideal contacts, and isn't a resistivity: a real line conducts far less once it's longer than a mean free path, and roughness can scatter its surface's states most.", "method": "Plane-wave PAW DFT in VASP, in r²SCAN, PBEsol and RPBE, at 450 eV, with the datasets Si and Co, about 15 Å of vacuum and no dipole correction. The structure is r²SCAN's, and in PBEsol and RPBE it's scaled evenly to that method's own bulk volume, without being relaxed again. The self-consistent run, which gives the work function, has a Gaussian smearing of 0.06 eV, and k-points that span 60 Å or more. In its fixed potential we took the bands and their slopes at 614 k-points in r²SCAN, on a mesh that is 3 times as fine near the Fermi level. Our own script then continued each level linearly across its cell of that mesh, found the chemical potential at 300 K, and averaged the number of open channels over the electrons' energies. The bulk's values are calculated likewise, along the same direction. The nominal thickness is that of a layer that holds the conductor's atoms at the bulk's mean volume for an atom. The excess energy is at 0 K, over as much of the bulk crystal as its atoms make, with the rest as diamond Si. That is a lower bound, as the conductor may form a richer compound before it can stand beside that element. 1 fΩ m² is 10⁻¹⁵ Ω m², and one quantum is 77.5 µS.", "structure_found_by": "It's a flat cut through the crystal. It keeps r²SCAN's bulk lattice along its plane, in the shortest repeat. PBEsol relaxed all its atoms, both as cut and from a shaken start with no symmetry. The shaken one ended no lower, to within 6 meV, so r²SCAN then relaxed the other. Longer repeats and other packings weren't searched, so it needn't be the lowest form, and a real film might reconstruct or break up. r²SCAN's relaxation has 0.1 eV of smearing, and k-points that span 40 Å or more. With those it also tried a start with parallel moments and one with mixed signs. No moment of 0.1 μB stayed that lowers the cell by 3 meV, so the final runs start with no spin.", "tests": "Our sums gave free electrons' exact conductance within 1% in one, two and three dimensions, but they can miscount at a node or a small gap, usually upwards, unless the mesh there is very fine. Several metals' bulk conductances are within about 1% of those that a second code, our DFT code, gave by another method, and CoSi's and CuAl2's within 3%. A finer mesh moved most tested bulks' by at most about 1%. In seven films, of Cu, Ru, Mo, NiAl, MoP, CoSi and NbAs, a cutoff of 600 eV, 5 Å more vacuum, denser k-points or a finer mesh for the bands moved r²SCAN's conductance by at most 1.1%, its excess energy by 0.4% and its work function by 0.03 eV (0.7%). ", "lab_check": "The conductance hasn't been checked against measurements. The work functions missed our check, on 24 clean faces of ten elements, in films of 1.5 nm or more, against Derry, Kern and Worth's recommended values (as arXiv:1902.07811 quotes them). On average r²SCAN's were 0.28 eV (5.9%) off, PBEsol's 0.20 eV (4.2%) and RPBE's 0.41 eV (8.7%), mostly too low, where our mark was 5%. Their changes between faces were 38 to 43% off, against a mark of 35%, though about 89% had the right sign.", "results": {"r²SCAN": {"ballistic_conductance_along": {"[011]": {"in_quanta_of_2e2_over_h_per_nm_of_width": 13.1, "per_area_of_the_cross_section_per_fOhm_m2": 0.82, "the_bulk's_per_fOhm_m2": 0.799, "over_the_bulk's": 1.03, "quanta_with_the_chemical_potential_shifted_by_eV": {"-0.2": 14.1, "-0.1": 14.0, "+0.1": 11.9, "+0.2": 11.7}, "conductivity_over_the_bulk's_if_all_states_had_one_lifetime": 0.948}, "[001]": {"in_quanta_of_2e2_over_h_per_nm_of_width": 14.7, "per_area_of_the_cross_section_per_fOhm_m2": 0.92, "the_bulk's_per_fOhm_m2": 0.793, "over_the_bulk's": 1.16, "quanta_with_the_chemical_potential_shifted_by_eV": {"-0.2": 15.6, "-0.1": 15.6, "+0.1": 13.6, "+0.2": 13.4}, "conductivity_over_the_bulk's_if_all_states_had_one_lifetime": 0.948}}, "density_of_states_at_the_chemical_potential_per_eV_and_atom_of_the_conductor": 0.454, "the_bulk's_density_of_states": 0.32, "work_function_eV": 4.85, "excess_energy_eV_per_atom": 0.249, "excess_energy_per_nominal_surface_J_m2": 1.98}, "PBEsol": {"lengths_scaled_by": 0.9999, "ballistic_conductance_along": {"[011]": {"in_quanta_of_2e2_over_h_per_nm_of_width": 13.4, "per_area_of_the_cross_section_per_fOhm_m2": 0.837, "the_bulk's_per_fOhm_m2": 0.804, "over_the_bulk's": 1.04, "quanta_with_the_chemical_potential_shifted_by_eV": {"-0.2": 14.2, "-0.1": 14.4, "+0.1": 12.2, "+0.2": 12.0}, "conductivity_over_the_bulk's_if_all_states_had_one_lifetime": 0.935}, "[001]": {"in_quanta_of_2e2_over_h_per_nm_of_width": 14.9, "per_area_of_the_cross_section_per_fOhm_m2": 0.932, "the_bulk's_per_fOhm_m2": 0.806, "over_the_bulk's": 1.16, "quanta_with_the_chemical_potential_shifted_by_eV": {"-0.2": 15.7, "-0.1": 15.9, "+0.1": 13.8, "+0.2": 13.6}, "conductivity_over_the_bulk's_if_all_states_had_one_lifetime": 0.935}}, "density_of_states_at_the_chemical_potential_per_eV_and_atom_of_the_conductor": 0.482, "the_bulk's_density_of_states": 0.337, "work_function_eV": 4.82, "excess_energy_eV_per_atom": 0.226, "excess_energy_per_nominal_surface_J_m2": 1.8}, "RPBE": {"lengths_scaled_by": 1.0134, "ballistic_conductance_along": {"[011]": {"in_quanta_of_2e2_over_h_per_nm_of_width": 13.6, "per_area_of_the_cross_section_per_fOhm_m2": 0.838, "the_bulk's_per_fOhm_m2": 0.783, "over_the_bulk's": 1.07, "quanta_with_the_chemical_potential_shifted_by_eV": {"-0.2": 14.0, "-0.1": 14.2, "+0.1": 12.6, "+0.2": 11.6}, "conductivity_over_the_bulk's_if_all_states_had_one_lifetime": 0.952}, "[001]": {"in_quanta_of_2e2_over_h_per_nm_of_width": 15.0, "per_area_of_the_cross_section_per_fOhm_m2": 0.924, "the_bulk's_per_fOhm_m2": 0.787, "over_the_bulk's": 1.17, "quanta_with_the_chemical_potential_shifted_by_eV": {"-0.2": 15.5, "-0.1": 15.7, "+0.1": 13.9, "+0.2": 12.9}, "conductivity_over_the_bulk's_if_all_states_had_one_lifetime": 0.952}}, "density_of_states_at_the_chemical_potential_per_eV_and_atom_of_the_conductor": 0.519, "the_bulk's_density_of_states": 0.354, "work_function_eV": 4.7, "excess_energy_eV_per_atom": 0.21, "excess_energy_per_nominal_surface_J_m2": 1.63}}, "agreement_on_the_conductance_per_area": {"[011]": {"range_across_methods_as_percent_of_their_mean": 2, "it_is": "within 3% of the bulk's in at least one method"}, "[001]": {"range_across_methods_as_percent_of_their_mean": 1, "it_is": "above the bulk's in every method"}}, "inside_the_film": {"about": "In r²SCAN. The shares of the conductance along [011] weigh each state by its projections on the atoms' spheres, which favour d orbitals.", "layers": 9, "spacings_of_the_top_layers_in_the_bulk_and_here_A": [[1.328, 1.293], [1.328, 1.344], [1.328, 1.312]], "percent_of_the_conductance_by_layer_from_the_top": [["Si2", 10.2], ["Co", 20.2], ["Si2", 3.8], ["Co", 14.0], ["Si2", 3.7], ["Co", 14.0], ["Si2", 3.8], ["Co", 20.2], ["Si2", 10.2]]}, "structure_in_r²SCAN": {"repeat_A": [[3.757, 0.0, 0.0], [0.0, 3.757, 0.0]], "currents'_directions": {"[011]": [1.0, 0.0, 0.0], "[001]": [0.707, 0.707, 0.0]}, "atoms_A": [["Si", 3.757, 1.878, 7.501], ["Si", 1.878, 0.0, 7.501], ["Co", 1.878, 1.878, 8.794], ["Si", 1.878, 0.0, 10.138], ["Si", 3.757, 1.878, 10.138], ["Co", 3.757, 0.0, 11.45], ["Si", 3.757, 1.878, 12.8], ["Si", 1.878, 0.0, 12.8], ["Co", 1.878, 1.878, 14.15], ["Si", 1.878, 0.0, 15.462], ["Si", 3.757, 1.878, 15.462], ["Co", 3.757, 0.0, 16.806], ["Si", 3.757, 1.878, 18.099], ["Si", 1.878, 0.0, 18.099]]}, "run_times": ["r²SCAN relaxation of a bulk crystal, in VASP, 4 runs (2 to 3 atoms): 14 to 49 s each on 16 vCPUs (AMD EPYC, Intel Xeon).", "r²SCAN bands of a bulk crystal, in VASP (3 atoms): 301 s on 32 vCPUs (AMD EPYC).", "PBEsol relaxation of a bulk crystal, in VASP, 4 runs (2 to 3 atoms): 5 to 26 s each on 16 vCPUs (AMD EPYC, Intel Xeon).", "PBEsol bands of a bulk crystal, in VASP (3 atoms): 138 s on 32 vCPUs (AMD EPYC).", "RPBE relaxation of a bulk crystal, in VASP, 4 runs (2 to 3 atoms): 9 to 20 s each on 16 vCPUs (AMD EPYC, Intel Xeon).", "RPBE bands of a bulk crystal, in VASP (3 atoms): 169 s on 32 vCPUs (AMD EPYC).", "PBEsol relaxation of a film, in VASP, 2 runs (14 atoms): 111 to 231 s each on 16 vCPUs (AMD EPYC, Intel Xeon).", "r²SCAN relaxation of a film, in VASP (14 atoms): 387 s on 16 vCPUs (AMD EPYC).", "r²SCAN single point of a film, in VASP, 2 runs (14 atoms): 475 to 793 s each on 16 vCPUs (AMD EPYC).", "r²SCAN bands of a film, in VASP (14 atoms): 3,536 s on 16 vCPUs (Intel Xeon).", "r²SCAN single point of a bulk crystal, in VASP, 2 runs (2 to 3 atoms): 27 to 85 s each on 16 vCPUs (AMD EPYC).", "PBEsol bands of a film, in VASP (14 atoms): 1,245 s on 16 vCPUs (Intel Xeon).", "PBEsol single point of a bulk crystal, in VASP, 2 runs (2 to 3 atoms): 9 to 26 s each on 16 vCPUs (AMD EPYC, Intel Xeon).", "RPBE bands of a film, in VASP (14 atoms): 1,308 s on 16 vCPUs (Intel Xeon).", "RPBE single point of a bulk crystal, in VASP, 2 runs (2 to 3 atoms): 9 to 27 s each on 16 vCPUs (AMD EPYC)."]}